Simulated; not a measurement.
{"formula": "Sc2Ni3Si", "space_group": "R-3m", "property": "orbital make-up of the electronic states", "method": {"name": "r²SCAN, with Löwdin's projections of the states", "program": "our DFT code", "known_error": "In our tests on 61 crystals, our DFT code and VASP agreed within 0.05 eV on a centre and 1 point on a share nine times in ten, but another choice of orbitals often changes a share by 10 to 60% of itself, and typically moves a centre by 0.1 eV, or by 0.3 for an early metal's d and 0.7 for a metal's p."}, "notes": ["Our DFT code projects the states on free atoms' orbitals, made orthogonal by Löwdin's method, and our own script averages over energy, so counts and shares are approximate.", "A shell's centre is the mean energy of the middle 80% of its filled states, over all its element's atoms, and its marks are the means around their 10% and 90% points. Its count includes its share of the bonds, so a formally empty shell has one too.", "Energies are from the Fermi level, and states are counted down to −12 eV, or −17 for Sc 3d and Si 3p. A shell may have gaps between its marks, so its centre is a mean and needn't be a level. Weight in a distant band can pull a mark far out, and the centre too.", "Densities of states are of both spins, and are converged to about 5%, except beside narrow peaks and in dips. Those at the Fermi level are averaged over about 0.1 eV, so beside a steep edge they take in its tail.", "The rest of the states lies in shells that aren't named, such as most elements' outer s, or in no orbital, as between the atoms. Most metals' empty p shells aren't projected on, so their neighbours' counts and shares take in part of that weight.", "The d shell of Sc is wide enough to take in part of the neighbours' states, so its weight in the filled states and at the Fermi level can be too high."], "caution": "The crystal's structure or ground state is in some doubt; see the notes after the results.", "structure": {"cell": {"a": 4.957, "c": 11.525}, "sites": [["Sc", "6c", 0, 0, 0.3752], ["Ni", "9d", 0.5, 0, 0.5], ["Si", "3a", 0, 0, 0]], "relaxed_in": "r²SCAN", "starting_structure": "a calculated one from the Alexandria database"}, "values": {"filled_shells": {"Sc 3d": {"electrons_per_atom": 2.0, "centre_eV": -2.28, "lower_mark_eV": -5.2, "upper_mark_eV": -0.4}, "Ni 3d": {"electrons_per_atom": 8.8, "centre_eV": -2.32, "lower_mark_eV": -3.7, "upper_mark_eV": -1.1}, "Si 3p": {"electrons_per_atom": 3.3, "centre_eV": -4.06, "lower_mark_eV": -6.1, "upper_mark_eV": -1.1}}, "states_at_the_fermi_level_per_eV_per_atom": 0.48, "mean_states_per_eV_per_atom_in_ranges_from_the_fermi_level": {"−1.5 to 0 eV": 0.96, "−0.3 to 0 eV": 0.52, "0 to 0.3 eV": 0.51, "0 to 1.5 eV": 0.85}, "shares_at_the_fermi_level_percent": {"Ni 3d": 36, "Sc 3d": 35, "Si 3p": 10, "the rest": 19}, "states_at_the_fermi_level_per_eV_per_atom_of_its_element": {"Sc 3d": 0.51, "Ni 3d": 0.35, "Si 3p": 0.28}}, "ground_state": {"method": "r²SCAN", "program": "our DFT code", "energy_above_hull_meV_per_atom": 23, "magnetic_order": "none"}, "notes_on_the_results": {"notes": ["Within 1.5 eV of the Fermi level the density of states, per eV and atom and averaged over about 0.1 eV, is highest (2.20) at −1.45 eV. Within 1.5 eV of the Fermi level it is lowest (0.34) at +1.45 eV.", "The remaining notes are on the crystal's structure and ground state.", "The crystal lies 23 meV per atom above another structure of this formula, one built by analogy with a form of Sc₂Fe₃Si, in space group P6_3/mmc."]}, "run_times": {"this_property": ["Our DFT code, r²SCAN single point with density of states (6 atoms, 9×9×9 k-mesh, 16×16×16 k-mesh for the density of states): 13 s on 16 vCPUs (Intel Xeon)."]}}